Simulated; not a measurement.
{"material": "V on 6H-SiC(000-1)", "family": "contacts to silicon carbide", "design": {"semiconductor": "6H-SiC", "face": "(000-1)", "contact": "V"}, "name": "V on 6H-SiC(000-1)", "semiconductor": "6H-SiC", "semiconductor_face": "(000-1)", "contact": "V", "contact_structure": "bcc", "contact_space_group": "Im-3m", "spin": "none, so any magnetic order is left out", "terminating_element": null, "segregated_element": null, "method": "Periodic cells of alternating semiconductor and contact, each with two interfaces and its own orientation of the contact, which takes the strain. The learned potential PET-MAD chose each cell's endings and arrangement. Our DFT code then relaxed all but the semiconductor's middle in r²SCAN (PAW, 480 eV). A barrier joins r²SCAN's Fermi level to the bulk's HSE06 band edges through the electrostatic potential in that middle, with spin–orbit coupling in the valence edge. It is the named face's, and the interface energy is the mean of that face's and the opposite one's. The interface energy is against the bulk semiconductor and the strained contact, whose strain energy is the learned potential's, at the chemical potentials given, which are in the middle of any range that is left free, and against the pure element for any added atoms. That with no reservoir has each cell at the potentials that favour it least, of those that the two crystals allow. A relaxation has settled once its forces are under 0.12 eV/Å and the next step promises under 0.03 eV, or once they are under 0.35 eV/Å and two steps have gained under 0.03 eV.", "check_against_measurements": {"summary": "This method failed its comparison with measurements on such contacts. Against 8 published barriers of cleanly laid or reacted contacts on bare 6H-SiC, it was 0.39 eV off (root mean square), and 0.18 eV too high on average. Seven more, on oxygen-covered 3C-SiC, were 0.71 eV too low. Over all 15, the difference between two contacts was 0.51 eV off, which is worse than the 0.41 eV of predicting none, and had the right sign in only 12 of 23 pairs that differ by 0.2 eV or more. Most compounds, and interface energies, are unchecked. The calculated gaps are 0.11 to 0.14 eV under the measured ones in Hara's thesis (Kyoto University). So these values are this method's, and aren't known to be a real contact's.", "properties": {}}, "notes": ["on this polar face the barrier is rough, as the potential's slope in the semiconductor's middle is followed in a straight line to the face", "every interface is clean and at 0 K; the search lets the outer 3 to 4 Å of each crystal mix, which for a reactive metal can take up most or all of the contact, as that may be only 11 Å thick", "the search is short and can miss the lowest arrangement, and the barriers have no image lowering or band bending", "the k-mesh is shifted to leave out the zone's centre, so states at a band's very edge aren't sampled; a negative barrier means that the Fermi level lies in the band, and its size is rough", "VASP supplied the band edges' small steps from the k-mesh to the true extrema, and the spin–orbit shift", "the search could add or remove outer atoms, so the element that meets the contact needn't be the one that usually ends this face"], "caution": "Some of these results are doubtful; see the notes after them.", "electron_barrier_eV": 0.76, "hole_barrier_eV": 2.14, "hse06_band_gap_eV": 2.91, "interface_energy_J_per_m2": 0.7, "interface_energy_with_no_reservoir_J_per_m2": 0.77, "values_are": "means over the cells", "cells_without_a_result": 0, "barrier_standard_error_eV": 0.27, "barrier_standard_error_is": "from the 0.27 eV by which such a contact's cells usually scatter", "chemical_potentials_against_the_elements_eV": {"Si": -0.36, "C": -0.36, "V": 0.0}, "cells": [{"contact_face": "(110)", "contact_strains_percent": [5.3, 3.2], "area_angstrom2": 41.0, "formula": "C39Si40V43", "electron_barrier_eV": 0.76, "hole_barrier_eV": 2.14, "interface_energy_J_per_m2": 0.7, "rough_electron_barrier_at_the_opposite_face_eV": 0.6, "k_mesh": [6, 4, 1], "largest_force_eV_per_angstrom": 0.102, "relaxation_settled": true, "thickest_mixed_layer_angstrom": 2.2, "contact_atoms": 43, "contact_atoms_over_3.6_angstrom_from_the_semiconductors": 18, "structure_from_the_learned_potential": {"lattice_angstrom": [[4.615, 2.664, 0.0], [-6.153, 5.329, 0.0], [0.602, -3.84, 34.033]], "species": ["V", "V", "V", "V", "V", "V", "C", "C", "V", "V", "V", "C", "V", "V", "C", "V", "Si", "Si", "Si", "Si", "Si", "C", "C", "C", "C", "C", "Si", "Si", "Si", "Si", "Si", "C", "C", "C", "C", "C", "Si", "Si", "Si", "Si", "Si", "C", "C", "C", "C", "C", "Si", "Si", "Si", "Si", "Si", "C", "C", "C", "C", "C", "Si", "Si", "Si", "Si", "Si", "C", "C", "C", "C", "C", "Si", "Si", "Si", "Si", "Si", "C", "C", "C", "C", "C", "Si", "Si", "Si", "Si", "Si", "C", "C", "C", "C", "C", "V", "Si", "Si", "V", "Si", "Si", "V", "V", "V", "V", "V", "Si", "V", "V", "V", "V", "V", "V", "V", "V", "V", "V", "V", "V", "V", "V", "V", "V", "V", "V", "V", "V", "V", "V", "V", "V"], "cartesian_positions_angstrom": [[1.504, 3.653, -12.601], [-0.668, 5.432, -12.522], [-2.888, 3.968, -12.196], [-0.696, 2.369, -12.164], [3.601, 2.085, -12.135], [-4.764, 5.954, -12.09], [-1.195, 4.191, -11.088], [2.756, 3.78, -11.054], [-0.445, 6.639, -10.38], [0.617, 4.389, -10.385], [-2.657, 5.384, -10.062], [-4.57, 5.904, -9.859], [-0.354, 0.426, -9.854], [1.747, 2.527, -9.813], [-3.292, 3.447, -9.707], [-1.497, 2.696, -9.715], [-1.501, 6.219, -7.931], [0.026, 3.591, -7.91], [-4.611, 6.166, -7.888], [-3.137, 3.544, -7.83], [3.053, 3.562, -7.797], [-3.068, 5.324, -7.286], [1.523, 2.626, -7.28], [-1.554, 2.696, -7.273], [4.613, 2.666, -7.264], [-0.011, 5.326, -7.182], [-3.067, 5.333, -5.356], [-1.535, 2.676, -5.356], [-0.003, 5.327, -5.321], [0.001, -0.001, -5.351], [1.534, 2.654, -5.356], [1.541, 0.883, -4.737], [-3.071, 3.558, -4.728], [-1.542, 6.222, -4.722], [3.072, 3.556, -4.746], [0.004, 3.544, -4.727], [1.538, 0.888, -2.831], [-3.077, 3.553, -2.831], [-1.538, 6.217, -2.831], [3.077, 3.553, -2.831], [0.0, 3.553, -2.831], [0.0, 1.776, -2.204], [-4.615, 4.441, -2.204], [-3.077, 7.105, -2.204], [1.538, 4.441, -2.204], [-1.538, 4.441, -2.204], [0.0, 1.776, -0.317], [-4.615, 4.441, -0.317], [-3.077, 7.105, -0.317], [1.538, 4.441, -0.317], [-1.538, 4.441, -0.317], [-3.077, 5.329, 0.307], [-1.538, 2.664, 0.307], [0.0, 5.329, 0.307], [0.0, 0.0, 0.307], [1.538, 2.664, 0.307], [-3.077, 5.329, 2.2], [-1.538, 2.664, 2.2], [0.0, 5.329, 2.2], [0.0, 0.0, 2.2], [1.538, 2.664, 2.2], [0.0, 1.776, 2.831], [-4.615, 4.441, 2.831], [-3.077, 7.105, 2.831], [1.538, 4.441, 2.831], [-1.538, 4.441, 2.831], [-0.004, 1.776, 4.71], [-4.611, 4.439, 4.71], [-3.074, 7.109, 4.713], [1.535, 4.438, 4.713], [-1.539, 4.433, 4.714], [1.539, 0.894, 5.32], [-3.076, 3.544, 5.357], [-1.532, 6.211, 5.344], [3.069, 3.563, 5.358], [0.0, 3.546, 5.354], [-4.618, 6.19, 7.185], [-1.543, 6.2, 7.222], [0.003, 3.548, 7.23], [-3.078, 3.537, 7.238], [3.058, 3.528, 7.247], [-3.096, 5.32, 7.822], [-6.15, 5.32, 7.817], [0.014, 5.299, 7.892], [1.514, 2.625, 7.884], [-1.522, 2.686, 7.926], [-0.07, 1.375, 9.538], [-3.498, 5.325, 9.694], [2.14, 2.847, 9.74], [-1.433, 7.104, 9.792], [0.148, 4.964, 9.797], [-1.711, 3.28, 9.822], [0.252, 3.136, 11.532], [-1.746, 5.071, 11.568], [-4.032, 3.767, 11.583], [-2.11, 1.817, 11.612], [2.336, 1.422, 11.666], [-0.008, 0.221, 11.914], [2.486, 3.005, 13.606], [0.397, 4.767, 13.598], [-1.916, 3.467, 13.598], [-3.993, 5.241, 13.609], [-1.658, 6.5, 13.731], [0.153, 1.773, 13.772], [0.012, 0.126, 15.7], [-4.079, 3.68, 15.654], [-2.049, 1.913, 15.645], [2.321, 1.458, 15.669], [-1.778, 4.988, 15.662], [0.266, 3.265, 15.688], [-1.646, 6.534, 17.672], [0.418, 4.788, 17.712], [2.444, 3.025, 17.697], [-3.956, 5.226, 17.68], [-1.911, 3.462, 17.689], [0.117, 1.692, 17.681], [-1.764, 4.991, 19.704], [0.254, 3.276, 19.687], [2.317, 1.492, 19.652], [-4.066, 3.595, 19.693], [-2.087, 1.897, 19.749], [-0.011, 0.075, 19.6]]}, "structure_relaxed_in_r2scan": {"lattice_angstrom": [[4.615, 2.664, 0.0], [-6.153, 5.329, 0.0], [0.581, -3.922, 33.912]], "species": ["V", "V", "V", "V", "V", "V", "C", "C", "V", "V", "V", "C", "V", "V", "C", "V", "Si", "Si", "Si", "Si", "Si", "C", "C", "C", "C", "C", "Si", "Si", "Si", "Si", "Si", "C", "C", "C", "C", "C", "Si", "Si", "Si", "Si", "Si", "C", "C", "C", "C", "C", "Si", "Si", "Si", "Si", "Si", "C", "C", "C", "C", "C", "Si", "Si", "Si", "Si", "Si", "C", "C", "C", "C", "C", "Si", "Si", "Si", "Si", "Si", "C", "C", "C", "C", "C", "Si", "Si", "Si", "Si", "Si", "C", "C", "C", "C", "C", "V", "Si", "Si", "V", "Si", "Si", "V", "V", "V", "V", "V", "Si", "V", "V", "V", "V", "V", "V", "V", "V", "V", "V", "V", "V", "V", "V", "V", "V", "V", "V", "V", "V", "V", "V", "V", "V"], "cartesian_positions_angstrom": [[1.538, 3.699, -12.568], [-0.629, 5.41, -12.551], [-2.901, 3.985, -12.294], [-0.652, 2.37, -12.22], [3.638, 2.069, -12.18], [-4.75, 5.99, -12.112], [-1.226, 4.096, -11.188], [2.848, 3.761, -11.085], [-0.371, 6.715, -10.436], [0.507, 4.427, -10.34], [-2.593, 5.409, -10.227], [-4.517, 5.945, -9.859], [-0.331, 0.456, -9.86], [1.712, 2.551, -9.949], [-3.281, 3.494, -9.679], [-1.548, 2.671, -9.764], [-1.506, 6.217, -7.964], [0.046, 3.581, -7.932], [-4.597, 6.188, -7.899], [-3.14, 3.56, -7.824], [3.032, 3.549, -7.829], [-3.068, 5.336, -7.257], [1.522, 2.629, -7.234], [-1.555, 2.69, -7.282], [4.62, 2.667, -7.271], [-0.014, 5.327, -7.186], [-3.069, 5.337, -5.354], [-1.537, 2.675, -5.366], [-0.007, 5.328, -5.33], [0.002, 0.002, -5.362], [1.532, 2.652, -5.344], [1.538, 0.883, -4.72], [-3.073, 3.557, -4.721], [-1.542, 6.225, -4.715], [3.074, 3.556, -4.737], [-0.0, 3.548, -4.716], [1.538, 0.888, -2.831], [-3.077, 3.553, -2.831], [-1.538, 6.217, -2.831], [3.077, 3.553, -2.831], [0.0, 3.553, -2.831], [0.0, 1.776, -2.204], [-4.615, 4.441, -2.204], [-3.077, 7.105, -2.204], [1.538, 4.441, -2.204], [-1.538, 4.441, -2.204], [0.0, 1.776, -0.317], [-4.615, 4.441, -0.317], [-3.077, 7.105, -0.317], [1.538, 4.441, -0.317], [-1.538, 4.441, -0.317], [-3.077, 5.329, 0.307], [-1.538, 2.664, 0.307], [0.0, 5.329, 0.307], [0.0, 0.0, 0.307], [1.538, 2.664, 0.307], [-3.077, 5.329, 2.2], [-1.538, 2.664, 2.2], [0.0, 5.329, 2.2], [0.0, 0.0, 2.2], [1.538, 2.664, 2.2], [0.0, 1.776, 2.831], [-4.615, 4.441, 2.831], [-3.077, 7.105, 2.831], [1.538, 4.441, 2.831], [-1.538, 4.441, 2.831], [-0.001, 1.787, 4.715], [-4.613, 4.448, 4.717], [-3.075, 7.118, 4.722], [1.533, 4.446, 4.721], [-1.542, 4.442, 4.722], [1.538, 0.901, 5.319], [-3.082, 3.55, 5.359], [-1.53, 6.219, 5.35], [3.077, 3.576, 5.352], [-0.007, 3.561, 5.354], [-4.645, 6.209, 7.196], [-1.571, 6.222, 7.235], [-0.024, 3.562, 7.246], [-3.098, 3.546, 7.253], [3.053, 3.544, 7.248], [-3.118, 5.331, 7.81], [-6.167, 5.336, 7.85], [-0.009, 5.319, 7.945], [1.509, 2.656, 7.823], [-1.546, 2.701, 7.944], [-0.329, 1.199, 9.691], [-3.345, 5.332, 9.697], [1.886, 2.792, 9.696], [-1.18, 6.987, 9.785], [0.251, 4.902, 9.874], [-1.761, 3.243, 9.872], [0.176, 3.08, 11.559], [-1.69, 5.066, 11.574], [-4.003, 3.815, 11.609], [-2.158, 1.7, 11.612], [2.327, 1.415, 11.591], [-0.001, 0.147, 11.921], [2.47, 2.98, 13.626], [0.409, 4.745, 13.631], [-1.931, 3.475, 13.618], [-3.991, 5.251, 13.614], [-1.64, 6.475, 13.722], [0.126, 1.765, 13.732], [0.017, 0.148, 15.637], [-4.075, 3.689, 15.62], [-2.056, 1.926, 15.615], [2.324, 1.476, 15.596], [-1.779, 4.983, 15.62], [0.267, 3.265, 15.617], [-1.662, 6.534, 17.591], [0.409, 4.789, 17.65], [2.442, 3.021, 17.61], [-3.973, 5.206, 17.574], [-1.919, 3.453, 17.626], [0.12, 1.692, 17.581], [-1.778, 4.922, 19.569], [0.24, 3.24, 19.559], [2.297, 1.443, 19.468], [-4.097, 3.546, 19.587], [-2.085, 1.852, 19.614], [-0.001, 0.014, 19.472]]}}], "notes_on_the_results": {"notes": ["in its cell the two crystals have mixed, so the interface isn't abrupt: the barrier there is that of the mixed layer found, and not of the contact's own crystal and face, and the interface energy includes the heat of that reaction, as far as this thin cell and short search let it go", "the search could add or remove atoms at the chemical potentials given, as if from a reservoir, and the interface energy includes what that gained; had the two crystals been their only source, with pure elements left over, the same cells would give 0.77 J/m², or less if those elements reacted in turn"]}, "run_times": ["structure search with the learned potential PET-MAD, 4 runs (122 to 192 atoms): 509 to 1,136 s each on 16 vCPUs (AMD EPYC, Intel Xeon).", "r²SCAN relaxation in our DFT code (122 atoms): 207 s on 16 vCPUs (AMD EPYC).", "r²SCAN single point in our DFT code (122 atoms): 694 s on 16 vCPUs (Intel Xeon)."]}